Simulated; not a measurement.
{"formula": "CeCuF5", "space_group": "C2/c", "property": "plasma frequency and Fermi velocity", "method": {"name": "r²SCAN", "program": "The DFT code and BoltzTraP2 26.3.1", "known_error": "In our tests on 28 metals, its plasma frequencies missed the measured ones by 13% in the median and were mostly too high, most of all in the magnets Fe and FeSn, at 1.7 and 2.6 times the measured."}, "notes": ["BoltzTraP2 interpolated the bands from 690 irreducible k-points. The sums over the Fermi surface are at 300 K, without spin–orbit coupling. The plasma frequency is Drude's, unscreened. All electrons are taken to have one mean free path λ, which isn't calculated. Correlations that make electrons heavier are left out.", "These are the figures of the magnetic order that is given, and can change much with that order.", "Where Ce's 4f states lie at the Fermi level, their correlation can make the real velocity and plasma frequency far lower.", "The remaining notes are on the crystal's structure and ground state.", "r²SCAN leaves the 4f electron of trivalent Ce at the Fermi level, which can make an insulator a metal. A partly filled 4f shell has several states in r²SCAN, and a calculation can end in one that is up to 0.1 eV per atom above the lowest.", "Without a U, r²SCAN can turn an insulating oxide or halide with moments into a metal.", "r²SCAN can give a metal moments that are too large, or that the real one lacks, and can choose the wrong order."], "caution": "Some of these results are doubtful; see the notes after them.", "structure": {"cell": {"a": 8.993, "b": 7.146, "c": 7.555, "beta": 113.8}, "sites": [["Ce", "4e", 0, 0.437, 0.25], ["Cu", "4a", 0, 0, 0], ["F", "4e", 0, 0.1003, 0.25], ["F", "8f", 0.0152, 0.3227, 0.9628], ["F", "8f", 0.2299, 0.0395, 0.6214]], "relaxed_in": "r²SCAN", "starting_structure": "a calculated one from the Alexandria database"}, "values": {"plasma_frequency_eV": 0.78, "rms_fermi_velocity_1e5_m_per_s": 0.55, "resistivity_times_mean_free_path_1e-16_ohm_m2": 81.4, "lowest_plasma_frequency_eV": 0.13, "highest_plasma_frequency_eV": 1.28, "resistivity_times_mean_free_path_along_best_axis_1e-16_ohm_m2": 29.9, "resistivity_times_mean_free_path_along_worst_axis_1e-16_ohm_m2": null, "spin_polarisation_of_current_percent": -94}, "ground_state": {"method": "r²SCAN", "program": "dft", "energy_above_hull_meV_per_atom": 65, "magnetic_order": "ferromagnetic", "kind_of_order_is_decided_in_this_method": false}, "notes_on_the_results": {"notes": ["The plasma frequency is 1.28 eV along c, 0.40 normal to the bc plane and 0.13 along b, with a root mean square of 0.78.", "The resistivity times λ is 29.9 × 10⁻¹⁶ Ω m² along c, 340 normal to the bc plane and 2100 along b, with a harmonic mean of 81.4. A product of over 999 isn't given as a value, since it is only rough, and the k-mesh's noise can make it far too low.", "The mean plasma frequency is 0.14 eV for the majority spin and 0.77 eV for the minority spin, which add in squares. In these sums the two spins have 0.97 and 0.22 states per eV and atom, with root-mean-square velocities of 0.11 and 1.26 × 10⁵ m/s. With one relaxation time, the current's spin polarisation is 94%, in favour of the minority spin.", "A plasma frequency under 0.2 eV may be mostly the k-mesh's noise.", "The remaining notes are on the crystal's structure and ground state.", "The magnetic order is undecided, since the lowest states are too close to rank with confidence."]}, "run_times": {"this_property": ["r²SCAN single point with band energies, 6 runs (14 atoms, 432 k-points, spin-polarised): from 53 s (bands at 304 k-points) to 1.9 min (bands at 320 k-points) on 16 vCPUs (Intel Xeon), summing to 7.3 min.", "BoltzTraP2, band interpolation and Boltzmann transport, 3 runs (14 atoms, 4 bands): from 3 s (93 irreducible k-points) to 4 s (304 irreducible k-points) on 4 vCPUs (AMD EPYC), summing to 10 s.", "Together these used 2.0 vCPU-hours."]}}